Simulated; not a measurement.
{"formula": "Ge4TeSe3", "space_group": "Pmn2_1", "property": "spin–orbit splittings at the band edges", "method": {"name": "r²SCAN with spin–orbit coupling", "program": "dft", "known_error": "In our tests on 11 semiconductors with no atom heavier than tellurium, r²SCAN's split-off energies were typically 5% under the measured ones (in Carrier and Wei, arXiv:cond-mat/0403409), while its gaps are usually too narrow, and its spin splittings have had only one test against measurement (Sakano et al., arXiv:1205.3005)."}, "notes": ["The bands, and so the gap, were made self-consistent with spin–orbit coupling, with no atom moved.", "Coordinates of k are in the reciprocal axes of the conventional cell.", "The remaining notes are on the crystal's structure and ground state.", "Without spin–orbit coupling, a narrow gap in r²SCAN+rVV10 of a compound of Sb, Te, Hg or Tl can be too wide as well as too narrow."], "structure": {"cell": {"a": 11.43, "b": 5.817, "c": 5.823}, "sites": [["Ge", "2a", 0, 0.2087, 0], ["Ge", "2a", 0, 0.7597, 0.4687], ["Ge", "4b", 0.2452, 0.712, 0.9689], ["Te", "2a", 0, 0.2449, 0.5223], ["Se", "2a", 0, 0.7632, 0.0276], ["Se", "4b", 0.2495, 0.2698, 0.0242]], "relaxed_in": "r²SCAN+rVV10", "starting_structure": "a calculated one from the Alexandria database"}, "values": {"r²SCAN_gap_without_the_coupling_eV": 0.69, "r²SCAN_gap_with_the_coupling_eV": 0.64, "valence_top_at": "near k = (0.21, 0.41, 0)", "conduction_bottom_at": "near k = (0, 0.5, 0.46)", "valence_spin_splitting_meV": 72, "conduction_spin_splitting_meV": 0}, "ground_state": {"method": "r²SCAN+rVV10", "program": "dft", "energy_above_hull_meV_per_atom": 69, "magnetic_order": "none"}, "notes_on_the_results": {"notes": ["Without the coupling, neither edge is a threefold level that lies clear of the other bands, so no split-off energy is given.", "Spins at the valence edge: the band's two branches lie 72 meV apart. The edge lies 0.153 Å⁻¹ from the zone-boundary point k = (0, 0.5, 0), where time reversal makes them meet, and 161 meV higher than the band there. That is more than the splitting, so the edge has been moved by something else, and no linear coefficient describes it. Close to that point the band's branches part by 2αk, with α of 0.28 eV Å across [0 0 1] and next to nothing along it, which doesn't count as the edge's.", "Spins at the conduction edge: the band's two branches lie within 1 meV of each other. The edge lies 0.045 Å⁻¹ from the zone-boundary point k = (0, 0.5, 0.5), where time reversal makes them meet, and 33 meV lower than the band there. That is more than the splitting, so the edge has been moved by something else, and no linear coefficient describes it."]}, "run_times": {"this_property": ["r²SCAN single point, 2 runs (16 atoms): 22 s (24 k-points) and 40 s (100 k-points) on 4 vCPUs (Intel Xeon 6975P-C).", "r²SCAN single point with band energies, 5 runs (16 atoms, 64 k-points): from 28 s (bands at 30 k-points) to 87 s (bands at 78 k-points) on 4 vCPUs, summing to 5.2 min.", "r²SCAN+SOC single point with band energies (16 atoms, 48 k-points, with a search for the band edges over many further k-points): 2.3 min on 16 vCPUs (AMD EPYC).", "Together these used 62 vCPU-minutes."]}}